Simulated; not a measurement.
{"material": "Pm-3m YPt₃(110) on P2₁3 PtAl(110)", "family": "joints between two conductors", "design": {"substrate": "PtAl", "film": "YPt3", "fit": 1}, "method": "One abrupt interface between two stoichiometric slabs in vacuum, at 0 K, with the film strained to the substrate. Indices are on the axes of each space group's standard setting. Each crystal was relaxed beforehand in r²SCAN+rVV10 in VASP. The learned potential PET-MAD ranked its faces and endings, and with D3 chose the arrangement, and but for magnetic metals and some other magnets set the film's thinning and inner displacements and each slab's far face, which DFT holds as they are. r²SCAN+rVV10 in our DFT code (PAW, 480 eV, dipole correction) relaxed up to 6 Å on each side of the interface, and the same atoms of each slab alone, for up to three pairs of endings. The values are those of the pair with the highest work of separation less the cost of its two cuts, which is the potential's less what the bare slabs gain in DFT.", "check_against_measurements": {"summary": "The works were compared with published values for 30 pairs. The 6 pairs of solid elements, whose values rest on estimated surface energies, were 0.27 J/m² off (root mean square), but the 24 of a metal on a carbide, nitride or boride, mostly measured as liquid drops and then raised by 28% (the median by which the solid metals' calculated surface energies exceed their liquids' measured surface tensions), were 1.3 J/m² too high on average, and their differences hardly beat predicting none (1.15 against 1.26 J/m²). The work functions of 41 faces, nearly all of elements, were 0.31 eV off, and 0.11 eV too low on average. Works between other compounds, and the distance, are unchecked. About a fifth of the library was added after this comparison: most of its magnets, ordered alloys and semimetals, every crystal of over 24 atoms, and those with Pr, Nd or a noble gas.", "properties": {"work of separation": {"bar": "missed, with an error in a change of 1.18 J/m², against a bar of 0.45 and 1.44 for predicting no change", "least_change_taken_as_resolved": "1.45 J/m²"}, "contact potential": {"bar": "missed, with an error in a change of 0.41 eV, against a bar of 0.30 and 0.82 for predicting no change", "least_change_taken_as_resolved": "0.45 eV"}}}, "warnings": ["Nothing tests how far the two crystals would react in time, or whether this interface could be grown. Other faces, endings or oxygen contents can give very different values."], "caution": "Some of these results are doubtful; see the notes after them.", "substrate": {"formula": "PtAl", "space_group": "P2_13", "lattice_lengths_A": [4.869, 4.869, 4.869], "face": "(110)", "cells_in_the_ending": 1, "outer_planes_before_relaxing": "Al, PtAl at 0.6 Å, Pt at 1.3 Å, Pt at 1.7 Å", "on_the_relaxed_bare_face": "each element's outermost atom lies at a depth of 0.0 Å for Al and 0.5 Å for Pt", "bare_work_function_eV": 4.74}, "film": {"formula": "YPt3", "space_group": "Pm-3m", "lattice_lengths_A": [4.088, 4.088, 4.088], "face": "(110)", "cells_in_the_ending": 1, "outer_planes_before_relaxing": "Pt₂, YPt at 1.4 Å, Pt₂ at 2.9 Å", "on_the_relaxed_bare_face": "each element's outermost atom lies at a depth of 0.0 Å for Pt and 1.3 Å for Y", "note": "The lattice lengths are the unstrained crystal's, and the bare levels the strained film's.", "bare_work_function_eV": 5.02}, "fit": "3 cells of YPt₃(110) on 2 of PtAl(110), with [1-11] along [1-10], in 67.1 Å² and 112 atoms; the film is strained by −2.8% and −2.8% in the plane and +3.0% along its normal", "values": {"work_of_separation_J_per_m2": 4.19, "shortest_distance_across_A": 2.46, "contact_potential_eV": 0.28}, "standard_errors": {}, "definitions": {"work_of_separation_J_per_m2": "The energy to part the interface into two relaxed slabs, with the film still strained.", "shortest_distance_across_A": "The shortest distance between an atom of the substrate and one of the film.", "contact_potential_eV": "The film's work function less the substrate's, on the bare faces that join."}, "search": ["the learned potential PET-MAD, with D3's dispersion, relaxed 120 placings of 9 pairs of endings, and has a work of separation of 4.40 J/m² for this one", "PtAl ends, before relaxing and in one cell of its face, in Al, PtAl at 0.6 Å, Pt at 1.3 Å, Pt at 1.7 Å", "YPt₃ ends, before relaxing and in one cell of its face, in Pt₂, YPt at 1.4 Å, Pt₂ at 2.9 Å"], "other_endings": ["in the same DFT with PtAl ending in Pt, PtAl at 0.7 Å, Al at 1.3 Å, Al at 1.7 Å, which ranks 0.17 J/m² behind: contact potential +0.12 eV and work of separation 4.12 J/m², with a bare work function of 4.90 eV for PtAl and Pt–Al nearest across (its joined cell's furthest atom, of Al, moved 0.37 Å)", "in the same DFT with PtAl ending in PtAl, Pt at 0.7 Å, Pt at 1.1 Å, PtAl at 1.7 Å, which ranks 0.38 J/m² behind: contact potential +0.18 eV and work of separation 4.01 J/m², with a bare work function of 4.84 eV for PtAl and Pt–Al nearest across (its joined cell's furthest atom, of Pt, moved 0.25 Å)"], "bonding": "shortest distance across 2.46 Å (Pt–Al, the film's atom first); contacts within 1.17 times their covalent radii and 0.7 Å of both atoms' shortest: Pt–Al 23.9 per nm² at 2.46–2.84 Å, Pt–Pt 19.4 per nm² at 2.62–3.17 Å, Y–Al 3.0 per nm² at 2.83–3.12 Å, Y–Pt 1.5 per nm² at 3.07 Å", "structure": {"cell_A": [[0.0, 6.886, 0.0], [-9.738, 0.0, 0.0], [0.0, 0.0, 38.4]], "symbols": "Al Pt Al Pt Pt Pt Al Al Al Pt Al Pt Pt Pt Al Al Al Pt Al Pt Pt Pt Al Al Al Pt Al Pt Pt Pt Al Al Al Pt Al Pt Pt Pt Al Al Al Pt Al Pt Pt Pt Al Al Al Pt Al Pt Pt Pt Al Al Al Pt Al Pt Pt Pt Al Al Y Pt Pt Pt Y Pt Pt Pt Y Pt Pt Pt Y Pt Pt Pt Y Pt Pt Pt Y Pt Pt Pt Y Pt Pt Pt Y Pt Pt Pt Y Pt Pt Pt Y Pt Pt Pt Y Pt Pt Pt Y Pt Pt Pt", "substrate_atoms": 64, "positions_from_the_learned_potential_A": [[-1.9, 6.8, 6.85], [-4.33, 6.18, 7.37], [-2.94, 4.07, 7.39], [-0.54, 3.52, 7.99], [-2.9, 1.73, 8.24], [-1.96, 5.84, 9.15], [-0.44, 1.14, 8.9], [-4.42, 5.16, 9.71], [-1.97, 3.4, 10.08], [-4.39, 2.77, 10.75], [-2.91, 0.67, 10.73], [-0.47, 0.02, 11.4], [-2.9, 5.16, 11.83], [-1.97, 2.38, 12.46], [-0.46, 4.52, 12.46], [-4.41, 1.72, 13.1], [-1.98, 0.0, 13.53], [-4.41, 6.23, 14.18], [-2.89, 4.09, 14.18], [-0.45, 3.43, 14.84], [-2.89, 1.73, 15.2], [-1.94, 5.81, 15.86], [-0.42, 1.07, 15.94], [-4.46, 5.14, 16.57], [-1.95, 3.39, 16.96], [-4.46, 2.81, 17.8], [-2.89, 0.69, 17.45], [-0.46, 0.0, 18.3], [-2.87, 5.19, 18.48], [-2.0, 2.33, 19.23], [-0.46, 4.59, 19.5], [-3.48, 0.32, 19.95], [-6.76, 6.8, 6.85], [-9.2, 6.18, 7.37], [-7.81, 4.07, 7.39], [-5.41, 3.52, 7.99], [-7.77, 1.73, 8.24], [-6.83, 5.84, 9.15], [-5.31, 1.14, 8.9], [-9.28, 5.16, 9.71], [-6.84, 3.4, 10.08], [-9.26, 2.77, 10.75], [-7.78, 0.67, 10.73], [-5.34, 0.02, 11.4], [-7.77, 5.16, 11.83], [-6.84, 2.38, 12.46], [-5.33, 4.52, 12.46], [-9.28, 1.72, 13.1], [-6.85, 0.0, 13.53], [-9.28, 6.23, 14.18], [-7.76, 4.09, 14.18], [-5.33, 3.44, 14.85], [-7.76, 1.74, 15.24], [-6.82, 5.82, 15.86], [-5.31, 1.09, 15.92], [-9.3, 5.15, 16.57], [-6.81, 3.42, 17.01], [-9.26, 2.8, 17.77], [-7.75, 0.7, 17.55], [-5.33, 6.88, 18.24], [-7.73, 5.22, 18.51], [-6.86, 2.36, 19.39], [-5.29, 4.6, 19.72], [-8.39, 0.33, 20.16], [-8.45, 0.17, 31.55], [-6.82, 2.46, 31.3], [-9.27, 2.44, 30.11], [-7.62, 4.78, 30.11], [-6.82, 2.46, 28.49], [-8.45, 0.17, 28.6], [-7.63, 4.76, 27.04], [-9.26, 2.46, 27.04], [-8.44, 0.16, 25.58], [-6.83, 2.46, 25.52], [-9.24, 2.44, 24.02], [-7.62, 4.73, 24.02], [-6.82, 2.44, 22.45], [-8.44, 0.17, 22.6], [-7.64, 4.82, 21.1], [-9.4, 2.58, 20.86], [-1.96, 2.46, 31.55], [-0.33, 4.76, 31.3], [-2.78, 4.74, 30.11], [-1.13, 0.19, 30.11], [-0.33, 4.76, 28.49], [-1.95, 2.46, 28.6], [-1.14, 0.17, 27.04], [-2.77, 4.75, 27.04], [-1.95, 2.46, 25.52], [-0.32, 4.74, 25.56], [-2.77, 4.74, 24.06], [-1.12, 0.17, 24.07], [-0.35, 4.76, 22.63], [-1.96, 2.47, 22.5], [-1.12, 0.23, 21.04], [-2.79, 4.79, 21.09], [-5.2, 4.76, 31.55], [-3.58, 0.17, 31.3], [-6.03, 0.14, 30.11], [-4.37, 2.48, 30.11], [-3.58, 0.17, 28.49], [-5.2, 4.76, 28.6], [-4.39, 2.47, 27.04], [-6.02, 0.16, 27.04], [-5.21, 4.76, 25.55], [-3.58, 0.17, 25.59], [-6.05, 0.18, 24.06], [-4.42, 2.5, 24.04], [-3.58, 0.18, 22.78], [-5.2, 4.75, 22.51], [-4.3, 2.52, 20.93], [-5.88, 0.07, 20.97]], "relaxed_positions_A": [[-1.9, 6.8, 6.85], [-4.33, 6.18, 7.37], [-2.94, 4.07, 7.39], [-0.54, 3.52, 7.99], [-2.9, 1.73, 8.24], [-1.96, 5.84, 9.15], [-0.44, 1.14, 8.9], [-4.42, 5.16, 9.71], [-1.97, 3.4, 10.08], [-4.39, 2.77, 10.75], [-2.91, 0.67, 10.73], [-0.47, 0.02, 11.4], [-2.9, 5.16, 11.83], [-1.97, 2.38, 12.46], [-0.46, 4.52, 12.46], [-4.41, 1.72, 13.1], [-1.98, 0.0, 13.53], [-4.41, 6.23, 14.18], [-2.89, 4.09, 14.18], [-0.45, 3.42, 14.86], [-2.9, 1.72, 15.22], [-1.94, 5.79, 15.86], [-0.43, 1.07, 15.94], [-4.44, 5.12, 16.56], [-1.96, 3.38, 16.98], [-4.47, 2.79, 17.78], [-2.86, 0.66, 17.48], [-0.44, -0.0, 18.3], [-2.86, 5.17, 18.5], [-2.04, 2.33, 19.26], [-0.46, 4.61, 19.52], [-3.5, 0.31, 19.96], [-6.76, 6.8, 6.85], [-9.2, 6.18, 7.37], [-7.81, 4.07, 7.39], [-5.41, 3.52, 7.99], [-7.77, 1.73, 8.24], [-6.83, 5.84, 9.15], [-5.31, 1.14, 8.9], [-9.28, 5.16, 9.71], [-6.84, 3.4, 10.08], [-9.26, 2.77, 10.75], [-7.78, 0.67, 10.73], [-5.34, 0.02, 11.4], [-7.77, 5.16, 11.83], [-6.84, 2.38, 12.46], [-5.33, 4.52, 12.46], [-9.28, 1.72, 13.1], [-6.85, 0.0, 13.53], [-9.28, 6.23, 14.18], [-7.76, 4.09, 14.18], [-5.34, 3.43, 14.85], [-7.76, 1.72, 15.26], [-6.82, 5.81, 15.88], [-5.31, 1.08, 15.93], [-9.3, 5.14, 16.57], [-6.83, 3.4, 17.02], [-9.28, 2.78, 17.78], [-7.73, 0.68, 17.58], [-5.32, 6.83, 18.25], [-7.74, 5.19, 18.53], [-6.86, 2.37, 19.41], [-5.28, 4.58, 19.76], [-8.39, 0.33, 20.18], [-8.45, 0.18, 31.56], [-6.82, 2.48, 31.31], [-9.27, 2.46, 30.12], [-7.62, 4.79, 30.11], [-6.82, 2.48, 28.5], [-8.45, 0.18, 28.6], [-7.63, 4.78, 27.04], [-9.26, 2.47, 27.04], [-8.44, 0.18, 25.6], [-6.83, 2.48, 25.52], [-9.25, 2.47, 24.02], [-7.62, 4.75, 24.02], [-6.83, 2.46, 22.48], [-8.45, 0.18, 22.63], [-7.63, 4.83, 21.12], [-9.39, 2.6, 20.86], [-1.96, 2.48, 31.56], [-0.33, 4.77, 31.31], [-2.78, 4.75, 30.12], [-1.13, 0.2, 30.11], [-0.33, 4.77, 28.5], [-1.95, 2.48, 28.6], [-1.14, 0.19, 27.04], [-2.77, 4.77, 27.04], [-1.95, 2.48, 25.54], [-0.32, 4.76, 25.54], [-2.76, 4.75, 24.05], [-1.11, 0.19, 24.07], [-0.34, 4.78, 22.63], [-1.95, 2.48, 22.52], [-1.13, 0.27, 21.04], [-2.79, 4.8, 21.11], [-5.2, 4.77, 31.56], [-3.58, 0.18, 31.31], [-6.03, 0.16, 30.12], [-4.37, 2.5, 30.11], [-3.58, 0.18, 28.5], [-5.2, 4.77, 28.6], [-4.39, 2.48, 27.04], [-6.02, 0.18, 27.04], [-5.21, 4.77, 25.56], [-3.58, 0.18, 25.59], [-6.04, 0.19, 24.05], [-4.41, 2.51, 24.04], [-3.57, 0.19, 22.79], [-5.2, 4.78, 22.53], [-4.3, 2.51, 20.97], [-5.9, 0.1, 21.0]], "largest_force_eV_per_A": 0.014}, "notes_on_the_results": {"warnings": ["The joined cell has rearranged, moving an atom of Al in PtAl by 1.7 Å, and another search could end elsewhere."]}, "run_times": ["structure search with the learned potential PET-MAD and D3 (112 atoms): 325 s on 16 vCPUs (AMD EPYC).", "r²SCAN+rVV10 relaxation of a slab in our DFT code, 7 runs (48 to 112 atoms): 27 to 147 s each on 16 vCPUs (AMD EPYC, Intel Xeon).", "r²SCAN+rVV10 single point of a slab in our DFT code, 7 runs (48 to 112 atoms): 44 to 279 s each on 16 vCPUs (AMD EPYC)."]}